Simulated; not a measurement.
{"formula": "Ga3AlO6", "space_group": "R-3", "property": "core-level shift in X-ray photoemission", "of": {"line": "O 1s", "reference": "IrO₂, in space group 136"}, "method": {"name": "r²SCAN without spin–orbit coupling, with a core electron taken out of one atom in a supercell of 80 atoms, and the valence electrons relaxed (ΔSCF). Our own script subtracts the reference crystal's result", "program": "VASP 6.6.1, with our DFT code and pydefect 0.10.1 for a charged supercell's images", "known_error": "In our tests on 16 lines of oxides with a gap, 11 shifts were 0.4 to 1.5 eV above the measured ones, by 1.1 on average, and the others, which were Ti's and those of the narrow-gap Bi₂O₂Se, were up to 0.8 below them."}, "notes": ["The hole leaves the supercell charged. The screening part includes a correction of +0.61 eV for its periodic images, with the electrons' permittivity of 3.7 to 3.8 that our DFT code gives in r²SCAN.", "Counted from the valence band's top, as the known error's measurements of such crystals are too, a shift tells as much of that top as of the atom's charge. Counted from the Fermi level, as most spectra are, the line would lie higher by up to that top's real distance from the conduction band. The top is r²SCAN's, whose error differs between kinds of state, so a small shift between two crystals with unlike tops may be the functional's.", "The sites of O are numbered as the structure lists them, and a value without a site is the mean over its atoms.", "A positive shift is a higher binding energy than the reference's. The initial-state part is from the level's depth in the ground state, and the screening part is positive where the hole is screened less well than in the reference. Satellites, vibrations and surfaces are left out.", "The level's depth is from the crystal's own cell, and the screening part from two runs of the supercell with the same settings, with the hole and without. There the hole's atom is a species of its own, and the others may have softer PAW files.", "The reference was calculated at its measured structure.", "The remaining notes are on the crystal's structure and ground state.", "The gap in r²SCAN is typically 20 to 30% too narrow, by our tests."], "values": {"binding_energy_from_the_valence_band_top_eV": 528.4, "binding_energy_shift_eV": -1.6, "initial_state_part_eV": -3.6, "screening_part_eV": 2.0, "binding_energy_from_the_valence_band_top_by_site_eV": {"O1": 528.5, "O2": 528.31}, "binding_energy_shift_by_site_eV": {"O1": -1.5, "O2": -1.69}, "initial_state_part_by_site_eV": {"O1": -3.5, "O2": -3.7}, "screening_part_by_site_eV": {"O1": 1.99, "O2": 2.01}, "counted_from": "the valence band's top", "reference_counted_from": "the Fermi level"}, "structure": {"cell": {"a": 4.929, "c": 26.675}, "sites": [["Ga", "6c", 0, 0, 0.0737], ["Ga", "6c", 0, 0, 0.1784], ["Ga", "6c", 0, 0, 0.3213], ["Al", "6c", 0, 0, 0.4258], ["O", "18f", 0.001, 0.2994, 0.3759], ["O", "18f", 0.0109, 0.6955, 0.1246]], "relaxed_in": "r²SCAN", "starting_structure": "an ordered model of a disordered alloy, made by putting other elements into a structure from the Materials Project or the Crystallography Open Database and relaxing it with the learned potential PET-OMat"}, "ground_state": {"method": "r²SCAN", "program": "our DFT code", "energy_above_hull_meV_per_atom": 21, "magnetic_order": "none"}, "run_times": {"this_property": ["Our DFT code, r²SCAN DFPT permittivity and Born charges with their ground state (20 atoms, 50 k-points, further k-points of its own for the field's response): 14 s on 16 vCPUs (AMD EPYC).", "pydefect, image-charge correction: 1 s on 4 vCPUs (Intel Xeon).", "Its runs, timed or not, include those on its reference."]}}